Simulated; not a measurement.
{"formula": "Sc6Zn5", "space_group": "Immm", "property": "plasma frequency and Fermi velocity", "method": {"name": "r²SCAN", "program": "The DFT code and BoltzTraP2 26.3.1", "known_error": "In our tests on 28 metals, its plasma frequencies missed the measured ones by 13% in the median and were mostly too high, most of all in the magnets Fe and FeSn, at 1.7 and 2.6 times the measured."}, "notes": ["BoltzTraP2 interpolated the bands from 408 irreducible k-points. The sums over the Fermi surface are at 300 K, without spin–orbit coupling. The plasma frequency is Drude's, unscreened. All electrons are taken to have one mean free path λ, which isn't calculated. Correlations that make electrons heavier are left out."], "structure": {"cell": {"a": 4.608, "b": 6.761, "c": 13.848}, "sites": [["Sc", "4g", 0, 0.2593, 0], ["Sc", "8l", 0, 0.2426, 0.3396], ["Zn", "2b", 0, 0.5, 0.5], ["Zn", "4i", 0, 0, 0.1698], ["Zn", "4j", 0.5, 0, 0.3245]], "relaxed_in": "r²SCAN", "starting_structure": "a calculated one from the Alexandria database"}, "values": {"plasma_frequency_eV": 2.9, "rms_fermi_velocity_1e5_m_per_s": 2.7, "resistivity_times_mean_free_path_1e-16_ohm_m2": 16.9, "lowest_plasma_frequency_eV": 2.81, "highest_plasma_frequency_eV": 2.98, "resistivity_times_mean_free_path_along_best_axis_1e-16_ohm_m2": 16.1, "resistivity_times_mean_free_path_along_worst_axis_1e-16_ohm_m2": 18.0}, "ground_state": {"method": "r²SCAN", "program": "dft", "energy_above_hull_meV_per_atom": 92, "magnetic_order": "none"}, "notes_on_the_results": {"notes": ["The plasma frequency is 2.98 eV along c, 2.88 along b and 2.81 along a, with a root mean square of 2.90. On their own k-mesh, these sums have 0.86 states per eV and atom at the Fermi level.", "The resistivity times λ is 16.1 × 10⁻¹⁶ Ω m² along c, 16.9 along b and 18.0 along a, with a harmonic mean of 16.9."]}, "run_times": {"this_property": ["r²SCAN single point with band energies, 5 runs (11 atoms, 192 k-points): from 7 s (bands at 65 k-points) to 20 s (bands at 320 k-points) on 16 vCPUs (AMD EPYC), summing to 69 s.", "BoltzTraP2, band interpolation and Boltzmann transport, 3 runs (11 atoms, 8 bands): from 4 s (159 irreducible k-points) to 5 s (408 irreducible k-points) on 4 vCPUs (AMD EPYC), summing to 14 s.", "Together these used 19 vCPU-minutes."]}}